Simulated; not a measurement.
{"formula": "C18H18GeSn", "space_group": "P-1", "property": "refractive index and optical absorption", "method": {"name": "r²SCAN+rVV10 by independent particles, moved to HSE06's gap, without excitons, local fields, phonons or spin–orbit coupling", "program": "dft", "known_error": "In our tests on three crystals of molecules or rare-gas atoms the refractive index was 6 to 9% too high, partly because their relaxed cells are denser than the measured ones."}, "notes": ["Local fields, which are strong in a molecule or a molecular ion, would lower the index most along its bonds, and can halve the birefringence.", "The onsets rest on HSE06's gap, which is too narrow in such crystals, and leave out excitons, which lower a real edge and so take back much of that error, or reverse it. In our two tests, that gap lay 0.3 and 0.4 eV above the measured edge of absorption.", "The remaining notes are on the crystal's structure and ground state.", "In a crystal of molecules, the gap in r²SCAN+rVV10 was typically 35 to 45% narrower than by G₀W₀ in our tests."], "values": {"refractive_index_at_long_wavelengths": 1.82, "electronic_permittivity": 3.3, "refractive_index_at_589_nm": 1.87, "refractive_index_at_589_nm_by_polarisation": {"at 45° from b": 1.79, "at 25° from a": 1.86, "another way at 45° from b": 1.94}, "birefringence_at_long_wavelengths": 0.134, "birefringence_at_589_nm": 0.148, "abbe_number": 23, "onset_of_direct_absorption_at_1_per_μm_eV": 4.99, "onset_above_band_gap_eV": 0.04, "onset_of_direct_absorption_at_10_per_μm_eV": 5.15, "direct_absorption_at_589_nm_per_μm": 0, "efficiency_of_an_ideal_solar_cell_0.5_μm_thick_by_direct_absorption_percent": 0.0}, "structure": {"cell": {"a": 9.561, "b": 9.624, "c": 10.411, "alpha": 73.12, "beta": 64.61, "gamma": 73.88}, "sites": [["Sn", "2i", 0.1544, 0.2055, 0.074], ["Ge", "2i", 0.2813, 0.3894, 0.111], ["C", "2i", 0.0949, 0.7198, 0.8314], ["C", "2i", 0.0907, 0.221, 0.8036], ["C", "2i", 0.1238, 0.2129, 0.6617], ["C", "2i", 0.1545, 0.5869, 0.7819], ["C", "2i", 0.1808, 0.9819, 0.3455], ["C", "2i", 0.201, 0.8046, 0.8154], ["C", "2i", 0.2103, 0.1828, 0.8575], ["C", "2i", 0.2136, 0.9931, 0.1987], ["C", "2i", 0.2132, 0.8468, 0.4322], ["C", "2i", 0.2817, 0.8658, 0.1399], ["C", "2i", 0.2797, 0.7206, 0.3725], ["C", "2i", 0.2779, 0.1673, 0.572], ["C", "2i", 0.3144, 0.7304, 0.2264], ["C", "2i", 0.3161, 0.5393, 0.7175], ["C", "2i", 0.3623, 0.757, 0.7517], ["C", "2i", 0.3644, 0.1354, 0.7666], ["C", "2i", 0.3979, 0.1285, 0.6244], ["C", "2i", 0.4199, 0.6248, 0.7023], ["H", "2i", 0.0301, 0.7421, 0.128], ["H", "2i", 0.0292, 0.2422, 0.6221], ["H", "2i", 0.0754, 0.5185, 0.7925], ["H", "2i", 0.1273, 0.079, 0.3944], ["H", "2i", 0.1589, 0.9094, 0.8509], ["H", "2i", 0.1872, 0.8398, 0.5458], ["H", "2i", 0.2201, 0.3823, 0.275], ["H", "2i", 0.2382, 0.5491, 0.0408], ["H", "2i", 0.3089, 0.8709, 0.0261], ["H", "2i", 0.3045, 0.6155, 0.4404], ["H", "2i", 0.3045, 0.1619, 0.4611], ["H", "2i", 0.3601, 0.4357, 0.6797], ["H", "2i", 0.3677, 0.6324, 0.1794], ["H", "2i", 0.4428, 0.8242, 0.7399], ["H", "2i", 0.4602, 0.1057, 0.8047], ["H", "2i", 0.4598, 0.3485, 0.0589], ["H", "2i", 0.4541, 0.4103, 0.3487], ["H", "2i", 0.4818, 0.9057, 0.4459]], "relaxed_in": "r²SCAN+rVV10", "starting_structure": "a measured one from the Crystallography Open Database"}, "ground_state": {"method": "r²SCAN+rVV10", "program": "dft", "energy_above_hull_meV_per_atom": 218, "magnetic_order": "none"}, "notes_on_the_results": {"notes": ["Every transition is moved up by 0.74 eV, which makes the least direct gap 4.99 eV, as in HSE06. The band gap in HSE06 is 4.95 eV, and without phonons nothing is absorbed between the two.", "The transition across r²SCAN+rVV10's least direct gap, at Γ, is weak: its Kane energy 2|p|²/m is 0.44 eV, as a mean over polarisations. Several states lie at each end, and the Kane energy is summed over those at one end. The first transition at that point whose mean Kane energy is 1 eV or more lies 0.22 eV higher.", "Some polarisation reaches 1 per μm at 4.99 eV, and at 5.11 eV all of them do, a spread of 0.12 eV. The first polarisation lies at 26° from b and the last at 56° from a, 86° apart.", "Up to 12 eV, the mean ε₂, smoothed by 0.1 eV, has peaks of 7.7 at 5.8 eV, 2.2 at 9.2 eV and 2.2 at 10.5 eV."]}, "run_times": {"this_property": ["HSE06 single point with band energies (76 atoms, 8 k-points, bands at 6 k-points): 28 s on 32 vCPUs (AMD EPYC).", "r²SCAN+rVV10 single point with independent-particle optics (76 atoms, 3×3×3 k-mesh, 309 bands, k·p interpolation between the k-points): 1.7 min on 16 vCPUs (Intel Xeon).", "r²SCAN+rVV10 single point with independent-particle optics (76 atoms, 3×3×3 k-mesh, 1 k-point for the optics, 117 empty bands): 67 s on 16 vCPUs (Intel Xeon).", "Together these used 60 vCPU-minutes."]}}